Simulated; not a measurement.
{"formula": "CeNi4Cd", "space_group": "F-43m", "property": "electric field gradients and quadrupole couplings", "method": {"name": "r²SCAN", "program": "our DFT code", "known_error": "In our tests on 74 crystals, none a known magnet or with a U, 83 quadrupole couplings lay typically 10% from the measured ones, but small ones can be far off, and in four salts with nearly degenerate d orbitals Fe's Mössbauer splittings were mostly 1.6 to 3 times too large."}, "notes": ["The gradients are for atoms at rest. Vzz is the tensor's principal value of largest size. A coupling is the size of eQVzz/h, for the isotope's tabulated quadrupole moment Q (Stone, IAEA, INDC(NDS)-0833, 2021).", "Spin–orbit coupling is left out, which can move the gradients at and beside Ce. In our tests it moved some heavy elements' by next to nothing, and Bi's in Bi₂Se₃ by over half.", "The gradient at Ni is less sure than the known error says. In our repeats of gradients over 0.3 × 10²¹ V/m² that passed our other checks, our DFT code's and VASP's sizes differed by over a quarter at 17 of 48 sites of Ni and 12 of 44 of Ir, against 4% of all others.", "The gradients are those of the magnetic state, whose order, uneven filling of the orbitals or slight distortion can give a site a gradient or an asymmetry that the structure's symmetry forbids. Where it makes a site's atoms differ, the largest is given. An NQR line leaves out the hyperfine field of that order, which would split it.", "The remaining notes are on the crystal's structure and ground state.", "r²SCAN leaves the 4f electron of trivalent Ce at the Fermi level, which can make an insulator a metal. A partly filled 4f shell has several states in r²SCAN, and a calculation can end in one that is up to 0.1 eV per atom above the lowest."], "caution": "The crystal's structure or ground state is in some doubt; see the notes after the results.", "values": {"sites": {"Ce": {"Vzz_1e21_V_per_m2": 0.0}, "Ni": {"Vzz_1e21_V_per_m2": -3.72, "asymmetry": 0.0, "Vzz_axis": "along ⟨111⟩", "isotope": "61Ni", "quadrupole_coupling_size_MHz": 14.6, "highest_NQR_line_MHz": 7.29}, "Cd": {"Vzz_1e21_V_per_m2": 0.0}}}, "structure": {"cell": {"a": 7.007}, "sites": [["Ce", "4a", 0, 0, 0], ["Ni", "16e", 0.6238, 0.6238, 0.6238], ["Cd", "4c", 0.25, 0.25, 0.25]], "relaxed_in": "r²SCAN", "starting_structure": "a measured one from the Crystallography Open Database"}, "ground_state": {"method": "r²SCAN", "program": "our DFT code", "energy_above_hull_meV_per_atom": 0, "magnetic_order": "ferrimagnetic", "kind_of_order_is_decided_in_this_method": false}, "notes_on_the_results": {"notes": ["Among the atoms of Ni, Vzz lies along 4 different directions.", "By Löwdin's projections, Ni's d orbitals hold 8.87 electrons, and dxy + dx²−y² − (dxz + dyz)/2 − dz² is +0.10, with z along the axis of Vzz. These counts move charge from anions to cations, so they compare only between sites with like neighbours, and to about 0.03 electron. A positive imbalance makes Vzz more positive, but uneven p orbitals, which aren't counted, often outweigh it.", "The remaining notes are on the crystal's structure and ground state.", "DFT often gives a metal weak moments that the real one lacks, so this one's may not be real."]}, "run_times": {"this_property": ["Our DFT code, r²SCAN single point with electric field gradients (6 atoms, 17×17×17 k-mesh, spin-polarised): 70 s on 16 vCPUs (AMD EPYC).", "Our DFT code, r²SCAN single point with electric field gradients (6 atoms, 13×13×13 k-mesh, spin-polarised): 1.9 min on 4 vCPUs (AMD EPYC).", "Our DFT code, r²SCAN single point (6 atoms, 1,024 k-points, spin-polarised): 97 s on 4 vCPUs (AMD EPYC).", "Together these used 33 vCPU-minutes."]}}